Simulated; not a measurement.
{"formula": "AuInS2", "space_group": "P2_1", "property": "spin–orbit splittings at the band edges", "method": {"name": "r²SCAN with spin–orbit coupling", "program": "dft", "known_error": "In our tests on 11 semiconductors with no atom heavier than tellurium, r²SCAN's split-off energies were typically 5% under the measured ones (in Carrier and Wei, arXiv:cond-mat/0403409), while its gaps are usually too narrow, and its spin splittings have had only one test against measurement (Sakano et al., arXiv:1205.3005)."}, "notes": ["The bands, and so the gap, were made self-consistent with spin–orbit coupling, with no atom moved.", "Coordinates of k are in the reciprocal axes of the conventional cell.", "The remaining notes are on the crystal's structure and ground state.", "With spin–orbit coupling a gap in r²SCAN+rVV10 is usually too narrow, so it needn't be nearer the real one than the gap without."], "caution": "The crystal's structure or ground state is in some doubt; see the notes after the results.", "values": {"r²SCAN_gap_without_the_coupling_eV": 1.04, "r²SCAN_gap_with_the_coupling_eV": 0.93, "valence_top_at": "near k = (0.46, 0, −0.21)", "conduction_bottom_at": "zone-boundary point k = (0.5, 0, 0)", "valence_spin_splitting_meV": 4, "conduction_spin_splitting_meV": 0, "conduction_spin_splitting_coefficient_α_eV_Å": "under 0.05"}, "structure": {"cell": {"a": 3.728, "b": 6.038, "c": 8.717, "beta": 100.22}, "sites": [["Au", "2a", -0.0018, 0, 0.0013], ["In", "2a", 0.2875, 0.1791, 0.5938], ["S", "2a", 0.1196, 0.7476, 0.2009], ["S", "2a", 0.2978, 0.76, 0.6027]], "relaxed_in": "r²SCAN+rVV10", "starting_structure": "a calculated one from the Alexandria database"}, "ground_state": {"method": "r²SCAN+rVV10", "program": "dft", "energy_above_hull_meV_per_atom": 59, "magnetic_order": "none"}, "notes_on_the_results": {"notes": ["Without the coupling, neither edge is a threefold level that lies clear of the other bands, so no split-off energy is given.", "Spins at the valence edge: the band's two branches lie 4.0 meV apart. The edge lies 0.180 Å⁻¹ from the zone-boundary point k = (0.5, 0, 0), where time reversal makes them meet, and 6.6 meV higher than the band there. That is more than the splitting, so the edge has been moved by something else, and no linear coefficient describes it.", "Spins at the conduction edge: the band's two branches lie within 1 meV of each other. Near the zone-boundary point k = (0.5, 0, 0) they have no splitting that is linear in k, or one with a coefficient under 0.05 eV Å. The fit gives about 0.037, which is too small to be resolved here.", "The remaining notes are on the crystal's structure and ground state.", "The crystal lies 59 meV per atom above another structure of this formula, one from OQMD in space group R-3m.", "At its size, the gap in r²SCAN+rVV10 is typically 20 to 40% too narrow, by our tests, and can be under half the real one."]}, "run_times": {"this_property": ["r²SCAN single point, 2 runs (8 atoms): 5 s (48 k-points) and 10 s (200 k-points) on 4 vCPUs (AMD EPYC).", "r²SCAN single point with band energies, 2 runs (8 atoms, 48 k-points): 5 s (bands at 14 k-points) and 11 s (bands at 92 k-points) on 4 vCPUs (AMD EPYC).", "r²SCAN+SOC single point with band energies (8 atoms, 48 k-points, with a search for the band edges over many further k-points): 47 s on 16 vCPUs (Intel Xeon).", "Together these used 15 vCPU-minutes."]}}